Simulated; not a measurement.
{"formula": "Ba2IrO4", "space_group": "I4/mmm", "property": "relaxed structure and formation energy", "method": {"name": "r²SCAN", "program": "our DFT code", "known_error": "On oxides and halides in our tests, it missed measured formation enthalpies by 0.07 eV per atom and volumes by 1% on average. Its competing phases and elements may have used one too. Put on one zero, their energies agreed within 0.13 meV per atom in nine of ten, but about one magnetic run in fifty ended in another state."}, "notes": ["The values with spin–orbit coupling rest on a further run, with no atom moved and the spins started along c. All the others leave it out. In our tests on six compounds, our DFT code and VASP differed by 0.01 eV per atom on average in the coupling's effect on the formation energy.", "The hull is built from a list of measured and predicted phases of these elements, in the same method. Most of those were relaxed by a learned potential and then loosely by DFT, which in a few left the potential's cell as it was.", "In our tests the cohesive energies of 22 transition metals missed by 0.4 eV per atom on average, and a compound carries its elements' errors in proportion.", "The states at the Fermi level are averaged over about 0.1 eV.", "A label such as O1 counts that element's sites, in the structure's order.", "The formation energy is relative to bcc Ba, fcc Ir and O₂ molecules.", "Without a U, r²SCAN can turn an insulating oxide or halide with moments into a metal.", "The magnetic orders were compared without spin–orbit coupling, which is strong on Ir, and can change which is lowest.", "r²SCAN can give a metal moments that are too large, or that the real one lacks, and can choose the wrong order."], "caution": "Some of these results are doubtful; see the notes after them.", "structure": {"cell": {"a": 4.011, "c": 13.372}, "sites": [["Ba", "4e", 0, 0, 0.3546], ["Ir", "2a", 0, 0, 0], ["O", "4c", 0, 0.5, 0], ["O", "4e", 0, 0, 0.1544]], "relaxed_in": "r²SCAN", "before_relaxation": {"source": "a calculated one from the Materials Project", "space_group": "I4/mmm", "cell": {"a": 4.033, "c": 13.437}, "sites": [["Ba", "4e", 0, 0, 0.3549], ["Ir", "2a", 0, 0, 0], ["O", "4c", 0, 0.5, 0], ["O", "4e", 0, 0, 0.1542]]}}, "values": {"formation_energy_eV_per_atom": -2.126, "energy_above_hull_meV_per_atom": 14, "cohesive_energy_eV_per_atom": 5.35, "band_gap_eV": 0.0, "states_at_fermi_level_per_eV_per_atom": 0.38, "unenhanced_sommerfeld_coefficient_mJ_per_K2_per_mol_of_atoms": 0.89, "density_g_per_cm3": 8.2, "volume_Å3_per_atom": 15.36, "magnetic_order": "ferromagnetic", "kind_of_order_is_decided_in_this_method": false, "net_moment_μB_per_formula_unit": 0.89, "formation_energy_with_spin_orbit_eV_per_atom": -2.15, "band_gap_with_spin_orbit_eV": 0.0, "states_at_fermi_level_with_spin_orbit_per_eV_per_atom": 0.4, "dimensions_of_bonding": 3, "is_polar": false, "nearest_neighbours_Å": {"Ir–O": 2.01, "Ba–O": 2.68}, "neighbours": {"Ba": "9 O (1 at 2.68, 4 at 2.79 and 4 at 2.84 Å)", "Ir": "6 O (4 at 2.01 and 2 at 2.06 Å) [IrO₆ octahedron]", "O1": "2 Ir at 2.01 Å (180° apart) and 4 Ba at 2.79 Å", "O2": "1 Ir at 2.06 Å and 5 Ba (1 at 2.68 and 4 at 2.84 Å)"}, "shortest_distances_of_other_pairs_Å": {"Ba–Ir": 3.44, "Ba–Ba": 3.89}, "lowest_mixture_of_other_formulas": [{"formula": "Ba5Ir2O9", "space_group": "P321", "share_of_atoms": 0.653, "formation_energy_eV_per_atom": -2.23, "structure_is_by_analogy": true}, {"formula": "Ba4Ir3O10", "space_group": "Cmce", "share_of_atoms": 0.347, "formation_energy_eV_per_atom": -1.971, "structure_is_from": "the Materials Project"}], "energy_above_that_mixture_meV_per_atom": 14}, "measured": ["The measured magnetic order is antiferromagnetic, k = (1/2, 1/2, 0), at 50 K, by resonant magnetic x-ray scattering, on a single crystal (Boseggia et al., arXiv:1212.5912, 2012).", "The measured Néel temperature is 243 K, by resonant magnetic x-ray scattering, on a single crystal (Boseggia et al., arXiv:1212.5912, 2012).", "The measured direction of the moments is along [110], at 50 K, by resonant magnetic x-ray scattering, on a single crystal (Boseggia et al., arXiv:1212.5912, 2012).", "A real order can be non-collinear, or repeat over a longer distance than any of the few arrangements that are calculated.", "Measured on Ba2IrO4 (I4/mmm): band gap 0.11 eV (film, 295 K, optical absorption edge)."], "notes_on_the_results": {"notes": ["A learned potential took the relaxation's first steps, and DFT finished it. Its relaxation looked for no distortion of lower symmetry, except any that an order of spins or orbitals brings. A separate calculation of its harmonic phonons, in the same method, gave an imaginary mode. That may mean that the crystal would distort at 0 K, but in a metal or a magnet it can also be only an error of that calculation. These values are for the structure as given.", "Through its 9 O, Ba shares faces with 5 Ba and 4 Ir, edges with 4 Ba, and corners with 8 Ba and 1 Ir. Through its 6 O, Ir shares faces with 8 Ba, and corners with 2 Ba and 4 Ir (Ir–O–Ir 180°).", "Another structure of this formula, one built by analogy with a form of Sr₂IrO₄, in space group I4_1/acd, lies 1 meV per atom below the crystal, which counts as a tie, and has nearly the same volume.", "The relaxed crystal is itself among the listed phases, one from the Materials Project, and the Materials Project or the COD lists a sample in its space group.", "The magnetic order is undecided, since the lowest states are too close to rank with confidence.", "Spin–orbit coupling takes its largest spin moment from 0.41 to 0.21 μB."]}, "run_times": {"relaxation_and_ground_state": ["Our DFT code, r²SCAN single point, 14 runs: from 4 s (7 atoms, 243 k-points, light settings) to 15 s (7 atoms, 1,152 k-points, spin-polarised) on 4 vCPUs (AMD EPYC), summing to 1.7 min.", "Our DFT code, r²SCAN single point, 6 runs (spin-polarised): from 7 s (14 atoms, 144 k-points, light settings) to 27 s (14 atoms, 576 k-points) on 16 vCPUs (AMD EPYC), summing to 85 s.", "Our DFT code, r²SCAN relaxation, 8 runs (spin-polarised): from 8 s (7 atoms, 400 k-points, 5 steps) to 68 s (28 atoms, 288 k-points, 3 steps) on 16 vCPUs, summing to 4.0 min.", "Our DFT code, r²SCAN single point with band energies (7 atoms, 1,152 k-points, bands at 184 k-points, spin-polarised): 17 s on 16 vCPUs (AMD EPYC).", "Our DFT code, r²SCAN single point with density of states (7 atoms, 147 k-points, 1,176-point k-mesh for the density of states, spin-polarised): 54 s on 4 vCPUs (AMD EPYC).", "Our DFT code, r²SCAN+SOC single point with density of states (7 atoms, 147 k-points, 1,176-point k-mesh for the density of states): 19 s on 16 vCPUs (AMD EPYC).", "Together these used 1.8 vCPU-hours."]}}